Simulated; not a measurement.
{"material": "amorphous Si₅₃Al₄₀Zr₇ oxide", "family": "silicate glasses and oxynitrides", "design": {"base": "Si", "second": "Al", "second_percent": 40, "third": "Zr", "third_percent": 7, "fourth": null, "fourth_percent": 0, "nitrogen": 0}, "nominal_atomic_percent": {"Al": 14.29, "O": 64.29, "Si": 18.93, "Zr": 2.5}, "method": "The learned potential PET-MAD-S 1.6 cooled 6 melts of about 98 atoms (starting temperature 3700 to 4400 K) at 81 to 98 K/ps, with its pressure corrected to DFT's, to 45% of their starting temperature, and then to 300 K in a few ps. r²SCAN+rVV10 then relaxed each glass's atoms and volume at 0 K. Springs kept the hot anions from pairing. So fast a quench leaves more disorder than a real glass has, and the composition may really crystallise or unmix. VASP then calculated the cells in r²SCAN+rVV10 at one k-point, without spin. A cell counts as relaxed if no force is over 0.15 eV/Å. A learned potential proposes how the ions follow a strain or a field, and directions in which it slides are pinned. That can leave one cell's modulus a fifth too high. The moduli are Voigt's averages, an upper bound. Neighbours are counted within 1.32 times the cation's usual distance to its three nearest anions, and their means are over the cations. The mean bond length averages each kind of bond's median. The formation energy is from the elements' crystals and molecules, whose runs had their own cutoff and k-meshes, with no correction. The electrons' responses are plain r²SCAN's. The spectrum is of independent electrons on a finer mesh, with the empty bands raised by HSE06's shift. Tauc's line is fitted where α is 30,000 to 200,000 per cm, and no gap is given where it ends well below the cells' lowest transitions. The index is at 633 nm, from ε∞ in a finite field, with that spectrum's dispersion.", "check_against_measurements": {"summary": "Against measurements on dense films and bulk glasses of oxides and oxynitrides, this method's mean error, and its root-mean-square error in a change, were: density 1% low and 5% (45 cases); Young's modulus 18% low and 21% (29 cases); index 1% high and 3% (34 cases); dielectric constant κ 3% low and 37% (76 cases); Tauc gap 13% low and 23% (31 cases, and 1 with no value). Over amorphous materials of all sorts, they were 1% high and 2% for 50 bond lengths, and 1% high and 13% for 53 coordination numbers. No formation energy or thermal conductivity was compared.", "properties": {"density": {"bar": "met", "least_change_taken_as_resolved": "12%"}, "Young's modulus": {"bar": "missed, with an error in a change of 21% (23% among films), against a bar of 11% and 64% for predicting no change", "least_change_taken_as_resolved": "26%"}, "refractive index": {"bar": "missed, with an error in a change of 4.1% among films, against a bar of 3.5% and 19% for predicting no change", "least_change_taken_as_resolved": "7%"}, "dielectric constant κ": {"bar": "missed, with an error in a change of 37% (45% among films), against a bar of 15% and 90% for predicting no change", "least_change_taken_as_resolved": "57%"}, "Tauc gap": {"bar": "missed, with an error in a change of 23%, against a bar of 9% and 39% for predicting no change", "least_change_taken_as_resolved": "26%"}, "mean bond length": {"bar": "missed, with an error in a change of 2.7% among films, against a bar of 2% and 22% for predicting no change", "least_change_taken_as_resolved": "4%"}, "mean coordination number": {"bar": "missed, with an error in a change of 13% (15% among films), against a bar of 10% and 69% for predicting no change", "least_change_taken_as_resolved": "17%"}}}, "density_g_per_cm3": {"mean": 2.712, "standard_error": 0.054, "cells": 6}, "youngs_modulus_gpa": {"mean": 88.118, "standard_error": 3.185, "cells": 6}, "refractive_index": {"mean": 1.583, "standard_error": 0.009, "cells": 4}, "static_dielectric_constant": {"mean": 5.781, "standard_error": 0.152, "cells": 4}, "tauc_gap_ev": {"mean": 6.009, "standard_error": 0.103, "cells": 4}, "mean_coordination": {"mean": 4.299, "standard_error": 0.034, "cells": 6}, "mean_bond_length_angstrom": {"mean": 1.743, "standard_error": 0.009, "cells": 6}, "formation_energy_ev_per_atom": {"mean": -3.067, "standard_error": 0.005, "cells": 6}, "reuss_lower_bound_on_youngs_modulus_gpa": 81.432, "neighbours": {"Al": {"O": {"number": 4.405, "median_distance_angstrom": 1.798}}, "O": {"Al": {"number": 0.974, "median_distance_angstrom": 1.798}, "Si": {"number": 1.179, "median_distance_angstrom": 1.621}, "Zr": {"number": 0.234, "median_distance_angstrom": 2.131}}, "Si": {"O": {"number": 4.0, "median_distance_angstrom": 1.621}}, "Zr": {"O": {"number": 5.933, "median_distance_angstrom": 2.131}}}, "spectrum": {"note": "Near and below the gap it includes the defect states that so fast a quench leaves.", "photon_energy_ev": [5.0, 5.5, 6.0, 6.5, 7.0, 7.5, 8.0, 8.5, 9.0], "epsilon_2": [0.0, 0.001, 0.02, 0.105, 0.236, 0.534, 0.765, 0.902, 1.095]}, "notes_on_the_results": {"remarks": ["HSE06's highest filled and lowest empty levels at Γ, which may be a defect's, lie 5.75, 5.61, 5.33, 5.85 eV apart in the cells. It puts the six levels on each side of the gap 1.24 eV further apart, on average, than r²SCAN does.", "Tauc's line is fitted to the cells' mean r²SCAN spectrum of independent electrons, raised by that much, where α is 30,000 to 200,000 cm⁻¹. α first reaches 10,000 cm⁻¹ at 6.35 eV and 100,000 cm⁻¹ at 7.45 eV.", "The cells' own indices are 1.583, 1.566, 1.606, 1.575, and those cells' mean density is 2.737 g/cm³."]}, "run_times": ["melt and quench on the learned potential PET-MAD-S 1.6 (with VASP's single points, to correct its pressure), 6 runs (98 to 101 atoms): 3,912 to 7,544 s each on 4 vCPUs (AMD EPYC, Intel Xeon).", "r²SCAN+rVV10 relaxation in VASP, 6 runs (98 to 101 atoms): 242 to 711 s each on 16 vCPUs (AMD EPYC, Intel Xeon).", "r²SCAN response to a field in VASP, 4 runs (98 to 101 atoms): 1,138 to 1,677 s each on 16 vCPUs (AMD EPYC).", "r²SCAN+rVV10 force constants in VASP, 4 runs (98 to 101 atoms): 432 to 666 s each on 16 vCPUs (AMD EPYC, Intel Xeon).", "r²SCAN+rVV10 elastic constants in VASP, 6 runs (98 to 101 atoms): 677 to 1,102 s each on 16 vCPUs (AMD EPYC, Intel Xeon).", "HSE06 levels in VASP, 4 runs (98 to 101 atoms): 139 to 160 s each on 16 vCPUs (AMD EPYC).", "r²SCAN optical spectrum in VASP, 4 runs (98 to 101 atoms): 540 to 703 s each on 16 vCPUs (AMD EPYC).", "r²SCAN response to a field in VASP (again, by damped steps, as the Born charges had missed their sum rule) (98 atoms): 1,659 s on 16 vCPUs (AMD EPYC)."]}